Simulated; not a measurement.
{"title": "On chlorinated monoclinic HfO₂(-111), with 9.2 Cl per nm², one Hf atom takes 3 OH in exchange for the surface's halide", "sort": "ligand exchange", "process": "A model of a step in thermal atomic layer etching. Materials and reagents are varied systematically, so this pair needn't be a known or workable etch.", "surface": "chlorinated monoclinic HfO₂(-111), with 9.2 Cl per nm². The reacting atom is one of the top Hf atoms, chosen for its bonds to Cl. As prepared it has 4 O and 3 Cl as neighbours, of which no Cl is terminal. But the starting surface here is a rebuilt form that a search found, 0.76 eV below the prepared one in r²SCAN+rVV10, in which the Hf atom has already come out onto the surface, 3.2 Å from its site, and has 5 Cl and 1 O as neighbours. Some O and Cl have also changed sites.", "notation": "Each energy is that of its equation's right side less the left, so it's negative where energy is released. What isn't in square brackets is a gas.", "series": [{"series": "On chlorinated monoclinic HfO₂(-111), with 9.2 Cl per nm², one Hf atom takes 3 of an anionic ligand in exchange for the surface's halide", "what_changes": "the ligand", "here": "OH"}, {"series": "On chlorinated monoclinic HfO₂(-111), with 9.2 Cl per nm², one Hf atom takes one OH after another", "what_changes": "their number", "here": 3}], "method": {"slab": "The slab was cut from the bulk crystal, with 3 trilayers, of which the lowest is held. Some of the top layer's O were each exchanged for two Cl, at places that were sought with the learned potential PET-MAD and ranked in r²SCAN+rVV10. Its back has the same ending, which is held too. For this record DFT relaxed all but the 42 held atoms of the slab's 120 (Hf₃₆O₆₀Cl₂₄), in a periodic cell of 11.87 by 12.09 Å at 114° (1.31 nm²) that is 30 Å high.", "dft": "Plane-wave PAW DFT in our DFT code, with a cutoff of 570 eV (around which the plane waves fade out), the Γ point alone, Gaussian smearing of 0.02 eV and a dipole correction. Each gas is one molecule in a box, at the same cutoff. Structures were converged on r²SCAN+rVV10's own forces, to 0.03 eV/Å unless a doubt says otherwise, by our optimiser, in which a learned potential only chooses the next point. Each energy is then a single point with a search for lower electronic states, magnetic ones included. The values in HSE06-D3(BJ), rev-vdW-DF2, RPBE and ωB97M-V are such single points on r²SCAN+rVV10's structures, and not those methods' own minima or saddles. RPBE has no dispersion term, so can put a state that dispersion binds, as it does a large adsorbed molecule, far too high.", "search": "Each changed surface was searched with the potential PET-MAD-S 1.6, learned from r²SCAN without spin, with D3(BJ) added, in 288 to 528 relaxations from random starts, short hot dynamics, ligands placed anew and hops of anions. Only forms in which every ligand is whole and bonded to the reacting atom, and no other metal atom has moved by over 1.6 Å, were counted. Those counts include a deeper search, from new starts and with more moves of anions, for the starting surface, the surface with 2 OH on its Hf atom and 2 Cl fewer, the surface with 3 OH on its Hf atom and 3 Cl fewer and the surface without its Hf atom and 4 Cl. The prepared surface stays the start unless DFT puts another form over 0.1 eV lower. The vacancy was also searched without the limit on moves, which gained 0.1 eV at most. More starts were then made from these states' forms and their relatives' (with other ligands, or more or fewer, on this slab or a like one), and most were first relaxed and ranked with a second learned potential. Such a start led DFT to the given form of [the starting surface], [the surface with 2 OH on its Hf atom and 2 Cl fewer] and [the surface with 3 OH on its Hf atom and 3 Cl fewer]. This record's counts and times leave out that ranking, and the starts that weren't kept. Molecules' shapes and spins were searched with the learned potential OrbMol-v2. DFT relaxed the lowest one or few of each, and its own lowest is given. A lower form may exist."}, "known_errors": ["This sort missed our check against the temperatures at which chlorosilanes and TiCl₄ begin to etch fluoride powders, which tests only an order. Over 17 cases, the energy of an atom's whole removal from one flat face in r²SCAN+rVV10 put 28 of 38 like pairs (74%) in the measured order, where the mark was 75% and chance gives 50%. Those cases rest on seven slabs, and no other ligand or sort of surface was tested.", "A search with twice the effort and another seed led DFT to a form of one of the changed surfaces over 0.1 eV lower in 11 of 46 repeated cases (by up to 1.33 eV). Those repeats were made without any deeper search. On halides, slabs with 1.5 to 2.1 times the atoms changed 12 cases' energies by 0.076 eV on average (2.1% of their mean size), and by at most 0.22. VASP, on the same structures and where it found the same total moments, changed 26 cases' energies by 0.035 eV on average (1.3% of their mean size), and by at most 0.18. A finer k-mesh changed 24 cases' energies by 0.007 eV on average (0.2% of their mean size), and by at most 0.08.", "With two or more ligands on the atom, one search alone can miss a far lower form. ", "Molecules and crystals passed our check of the changes between like cases, against measured or tabulated enthalpies, which include the vibrations that these energies lack. r²SCAN+rVV10's mean errors, with their shares of the enthalpies' mean size, were 0.17 eV (5%) for 19 sublimations of halides, 0.10 eV (9%) for 13 gaseous dimers and adducts, 0.31 eV (33%) for 9 gas reactions that each exchange two to four F for Cl (half of it from InF₃ alone) and 0.33 eV (35%) for 4 reactions that form gaseous acetylacetonates. In the first two groups its values mostly lie above the enthalpies. On r²SCAN+rVV10's structures the four shares were 4, 8, 50 and 52% in HSE06-D3(BJ); 11, 10, 39 and 46% in rev-vdW-DF2; 43, 42, 41 and 53% in RPBE; 4, 5, 35 and 24% in ωB97M-V.", "Energies are electronic ones, extrapolated to no smearing, with no zero-point, thermal or entropy terms and no spin–orbit coupling. They hold for this slab and coverage, and the slab's size wasn't varied for this case.", "These are differences between minima. No barrier was calculated, nor any decomposition of the ligands, and each gas is the one written molecule, though some would condense or form larger ones."], "doubts": ["Its Cl are crowded, as close as about 3 Å, so taking one off also releases strain."], "values": [{"quantity": "energy to take up the last ligand from its acid", "definition": "[the surface with 2 OH on its Hf atom and 2 Cl fewer] + H₂O → [the surface with 3 OH on its Hf atom and 3 Cl fewer] + HCl", "eV": {"r²SCAN+rVV10": -1.07, "HSE06-D3(BJ)": -0.89, "rev-vdW-DF2": -1.03, "ωB97M-V": -1.14}}, {"quantity": "energy for the atom to leave with its ligands", "definition": "[the surface with 3 OH on its Hf atom and 3 Cl fewer] → [the surface without its Hf atom and 4 Cl] + HfCl(OH)₃", "eV": {"r²SCAN+rVV10": 4.93, "HSE06-D3(BJ)": 4.86, "rev-vdW-DF2": 4.02, "RPBE": 1.31, "ωB97M-V": 5.11}, "agreement": "The 4 methods with dispersion agree on the sign, and span 1.09 eV, or 22% of r²SCAN+rVV10's value. RPBE, without dispersion, has the same sign as r²SCAN+rVV10."}, {"quantity": "energy for the atom to leave as its plain halide", "definition": "[the starting surface] → [the surface without its Hf atom and 4 Cl] + HfCl₄", "eV": {"r²SCAN+rVV10": 2.27, "HSE06-D3(BJ)": 2.53, "rev-vdW-DF2": 1.85, "RPBE": 0.02, "ωB97M-V": 2.51}, "agreement": "The 4 methods with dispersion agree on the sign, and span 0.68 eV, or 30% of r²SCAN+rVV10's value."}, {"quantity": "energy of the whole removal from this site", "definition": "[the starting surface] + 3 H₂O → [the surface without its Hf atom and 4 Cl] + HfCl(OH)₃ + 3 HCl", "eV": {"r²SCAN+rVV10": 3.24, "HSE06-D3(BJ)": 3.59, "rev-vdW-DF2": 2.71, "ωB97M-V": 3.37}}], "notes": ["In the search for the surface with 2 OH on its Hf atom and 2 Cl fewer, the learned potential met a form 0.23 eV below the given one, in which a ligand was no longer bonded to the reacting atom, and which DFT didn't calculate. That form was passed over, so the state may be metastable.", "With 2 OH, 1 OH lies under the surface, and no way there was calculated. So that state's energy isn't that of binding on top.", "With 2 OH, 1 of the surface's own O has changed site. That state's energy includes this, on which the methods can differ much.", "With 2 OH, the Hf atom has sunk back towards the slab, which undoes part of the rebuilding.", "With 3 OH, 1 OH lies under the surface, and no way there was calculated. So that state's energy isn't that of binding on top.", "With 3 OH, 1 of the surface's own O has changed site. That state's energy includes this, on which the methods can differ much.", "With 3 OH, the Hf atom has sunk back towards the slab, which undoes part of the rebuilding.", "Around the vacancy, 1 of the surface's own O has changed site. That state's energy includes this, on which the methods can differ much."], "states": {"about": "All of these are r²SCAN+rVV10's, unless a key names another method. An atom's number is its place in the cell, and a bonded neighbour is any atom within about 1.3 times the sum of the covalent radii. A slab's gap and edges are those of the whole thin slab at its k-points, surface states and underside included, so they aren't the material's own. Where a molecule has no bound empty level, its LUMO is a state of its box. The dipole is the whole cell's, and is positive where its positive end is on top. Numbers differ from state to state. Positions are those of the reacting atom, its ligands and their bonded neighbours, or of the atoms around a vacancy, with the vacuum along +z.", "each": [{"state": "the starting surface", "formula": "Hf₃₆O₆₀Cl₂₄", "other_starts_relaxed_by_dft_lie_higher_by_eV": [0.72, 0.72, 0.75, 0.76], "bonded_neighbours_Å": {"Hf107": "O104 2.06, Cl109 2.29, Cl110 2.34, Cl120 2.50, Cl114 2.52, Cl116 2.86"}, "bonds_that_tie_it_to_the_surface_Å": {"Hf107": [2.06, 2.5, 2.52, 2.86]}, "bader_charges_e": {"Hf107": 2.5}, "gap_eV": {"r²SCAN+rVV10": 3.55, "HSE06-D3(BJ)": 4.51}, "band_edges_from_the_vacuum_eV": {"r²SCAN+rVV10": {"highest_filled": -7.9, "lowest_empty": -4.36}, "HSE06-D3(BJ)": {"highest_filled": -8.5, "lowest_empty": -4.0}}, "dipole_e_Å": -0.1, "positions_Å": "O104 6.71 9.08 15.71; Hf107 6.29 8.54 17.65; Cl109 7.94 8.76 19.23; Cl110 4.61 7.65 19.00; Cl114 7.03 6.25 16.92; Cl116 3.93 8.69 16.04; Cl120 5.54 10.93 17.63"}, {"state": "the surface with 2 OH on its Hf atom and 2 Cl fewer", "formula": "Hf₃₆H₂O₆₂Cl₂₂", "other_starts_relaxed_by_dft_lie_higher_by_eV": [0.07, 0.08, 0.17, 0.24, 0.32], "bonded_neighbours_Å": {"Hf107": "O80 1.99, O119 2.09, O84 2.10, O121 2.15, Cl112 2.51, Cl109 2.62, Cl114 2.63"}, "bonds_that_tie_it_to_the_surface_Å": {"Hf107": [1.99, 2.1, 2.51, 2.62, 2.63]}, "ligands'_bonds_to_metal_atoms_Å": ["OH: O119–Hf95 2.31, O119–Hf100 2.15, O119–Hf107 2.09", "OH: O121–Hf88 2.16, O121–Hf101 2.31, O121–Hf107 2.15"], "rise_from_its_starting_place_Å": -2.49, "bader_charges_e": {"Hf107": 2.63, "O119": -1.32, "O121": -1.35, "sum over the ligands": -1.43}, "gap_eV": {"r²SCAN+rVV10": 3.58, "HSE06-D3(BJ)": 4.55}, "dipole_e_Å": -0.05}, {"state": "the surface with 3 OH on its Hf atom and 3 Cl fewer", "formula": "Hf₃₆H₃O₆₃Cl₂₁", "other_starts_relaxed_by_dft_lie_higher_by_eV": [1.05, 1.06, 1.1, 1.1, 1.28], "bonded_neighbours_Å": {"Hf107": "O80 1.99, O84 2.09, O118 2.13, O122 2.18, O120 2.23, Cl111 2.49, Cl113 2.67"}, "bonds_that_tie_it_to_the_surface_Å": {"Hf107": [1.99, 2.09, 2.49, 2.67]}, "ligands'_bonds_to_metal_atoms_Å": ["OH: O118–Hf95 2.32, O118–Hf100 2.17, O118–Hf107 2.13", "OH: O120–Hf94 2.19, O120–Hf101 2.41, O120–Hf107 2.23", "OH: O122–Hf88 2.17, O122–Hf101 2.29, O122–Hf107 2.18"], "rise_from_its_starting_place_Å": -2.54, "bader_charges_e": {"Hf107": 2.68, "O118": -1.32, "O120": -1.34, "O122": -1.35, "sum over the ligands": -2.16}, "gap_eV": {"r²SCAN+rVV10": 3.64, "HSE06-D3(BJ)": 4.61}, "band_edges_from_the_vacuum_eV": {"r²SCAN+rVV10": {"highest_filled": -7.84, "lowest_empty": -4.2}, "HSE06-D3(BJ)": {"highest_filled": -8.43, "lowest_empty": -3.82}}, "dipole_e_Å": -0.02, "positions_Å": "O80 6.11 6.60 13.61; O84 3.30 7.40 13.81; Hf88 2.11 9.09 14.37; Hf94 8.41 9.37 14.59; Hf95 1.91 5.68 14.60; Hf100 4.54 3.12 15.00; Hf101 5.20 10.78 14.88; Hf107 4.93 7.18 15.11; Cl111 6.61 6.14 16.63; Cl113 2.94 6.54 16.78; O118 4.19 5.24 14.64; H119 4.35 5.26 13.66; O120 6.45 8.78 15.38; H121 6.46 9.02 16.33; O122 3.90 9.03 15.60; H123 3.89 9.31 16.54"}, {"state": "H₂O", "formula": "H₂O", "bonded_neighbours_Å": {"H1": "O2 0.96"}, "bader_charges_e": {"H1": 0.57, "O2": -1.14}}, {"state": "HCl", "formula": "HCl", "bonded_neighbours_Å": {"H1": "Cl2 1.28"}, "bader_charges_e": {"H1": 0.29, "Cl2": -0.29}}, {"state": "the surface without its Hf atom and 4 Cl", "formula": "Hf₃₅O₆₀Cl₂₀", "other_starts_relaxed_by_dft_lie_higher_by_eV": [0.0, 0.34, 0.34, 0.5], "bonded_neighbours_Å": {"Cl115": "Hf94 2.48, Hf101 2.60", "O104": "Hf88 1.93, Hf101 1.98", "Hf101": "O104 1.98, O98 1.98, O77 2.00, O93 2.15, O87 2.29, Cl115 2.60", "Hf94": "O99 2.06, O85 2.11, O82 2.12, O93 2.16, O73 2.22, Cl115 2.48, Cl111 2.68", "Cl108": "Hf59 2.53, Hf89 2.55", "Cl109": "Hf95 2.54, Hf100 2.62", "Hf89": "O105 2.04, O80 2.05, O85 2.20, O83 2.25, O71 2.34, Cl114 2.38, Cl108 2.55", "Hf88": "O104 1.93, O84 2.08, O92 2.14, O79 2.20, O72 2.24, O87 2.26, Cl113 2.69"}, "gap_eV": {"r²SCAN+rVV10": 3.48, "HSE06-D3(BJ)": 4.45}, "dipole_e_Å": 0.34, "positions_Å": "Hf88 2.24 9.04 14.48; Hf89 7.80 5.41 14.71; Hf94 8.46 9.37 14.71; Hf101 5.12 10.62 14.81; O104 3.85 9.27 15.52; Cl108 5.81 6.82 13.96; Cl109 3.71 5.14 16.27; Cl115 6.57 9.03 16.29"}, {"state": "HfCl(OH)₃", "formula": "HfH₃O₃Cl", "bonded_neighbours_Å": {"Hf1": "O3 1.91, O7 1.91, O5 1.91, Cl2 2.36"}, "bader_charges_e": {"Hf1": 2.62, "Cl2": -0.68, "O3": -1.26, "O5": -1.26, "O7": -1.26}, "homo_lumo_gap_eV": {"r²SCAN+rVV10": 6.91, "HSE06-D3(BJ)": 7.38}, "positions_Å": "Hf1 8.25 7.83 8.13; Cl2 9.72 6.29 7.12; O3 6.81 6.88 8.95; H4 6.37 6.62 9.76; O5 9.19 8.83 9.46; H6 9.54 9.67 9.74; O7 7.56 9.02 6.81; H8 6.81 9.33 6.31"}, {"state": "HfCl₄", "formula": "HfCl₄", "bonded_neighbours_Å": {"Hf1": "Cl5 2.30, Cl4 2.30, Cl2 2.30, Cl3 2.30"}, "bader_charges_e": {"Hf1": 2.39, "Cl5": -0.6}}]}, "run_times": ["r²SCAN+rVV10 relaxation in our DFT code, with the learned potential PET-MAD choosing the steps, 29 runs (115 to 123 atoms): 49 to 184 s each on 16 vCPUs (AMD EPYC, AMD EPYC 9755, Intel Xeon).", "r²SCAN+rVV10 single point in our DFT code, with a search for lower electronic states, 29 runs (115 to 123 atoms): 109 to 409 s each on 16 vCPUs (AMD EPYC, AMD EPYC 9755, Intel Xeon, Intel Xeon 6975P-C).", "search for low forms with the learned potential PET-MAD and D3(BJ), 8 runs (115 to 123 atoms): 1,365 to 3,367 s each on 16 vCPUs (AMD EPYC, Intel Xeon).", "search for low forms with the learned potential PET-MAD and D3(BJ), 3 runs (115 to 120 atoms): 1,703 to 2,134 s each on 32 vCPUs (AMD EPYC, Intel Xeon).", "rev-vdW-DF2 single point in our DFT code, with a search for lower electronic states, 5 runs (115 to 123 atoms): 59 to 187 s each on 16 vCPUs (AMD EPYC, AMD EPYC 9755).", "RPBE single point in our DFT code, with a search for lower electronic states, 5 runs (115 to 123 atoms): 42 to 159 s each on 16 vCPUs (AMD EPYC, AMD EPYC 9755).", "HSE06-D3(BJ) single point in our DFT code, with a search for lower electronic states, 3 runs (120 to 123 atoms): 22 to 27 s each on one H100.", "ωB97M-V single point in our DFT code, with a search for lower electronic states, 3 runs (120 to 123 atoms): 77 to 83 s each on one H100.", "search for a molecule's low forms with the learned potential OrbMol-v2, 4 runs (2 to 8 atoms): 8 to 20 s each on 8 vCPUs (AMD EPYC, Intel Xeon).", "r²SCAN+rVV10 relaxation of a molecule in our DFT code, with the learned potential OrbMol-v2 choosing the steps, 4 runs (2 to 8 atoms): 13 to 84 s each on 16 vCPUs (AMD EPYC, Intel Xeon).", "r²SCAN+rVV10 single point of a molecule in our DFT code, with a search for lower electronic states, 4 runs (2 to 8 atoms): 32 to 118 s each on 8 vCPUs (AMD EPYC, AMD EPYC 9755).", "rev-vdW-DF2 single point of a molecule in our DFT code, with a search for lower electronic states, 4 runs (2 to 8 atoms): 18 to 49 s each on 8 vCPUs (AMD EPYC, AMD EPYC 9755).", "RPBE single point of a molecule in our DFT code, with a search for lower electronic states, 4 runs (2 to 8 atoms): 9 to 27 s each on 8 vCPUs (AMD EPYC, AMD EPYC 9755).", "HSE06-D3(BJ) single point of a molecule in our DFT code, with a search for lower electronic states, 2 runs (2 to 3 atoms): 17 to 20 s each on 8 vCPUs (AMD EPYC).", "ωB97M-V single point of a molecule in our DFT code, with a search for lower electronic states, 2 runs (2 to 3 atoms): 60 to 66 s each on 8 vCPUs (AMD EPYC).", "HSE06-D3(BJ) single point in our DFT code, with a search for lower electronic states (115 atoms): 23 s on one H200.", "ωB97M-V single point in our DFT code, with a search for lower electronic states (115 atoms): 60 s on one H200.", "HSE06-D3(BJ) single point of a molecule in our DFT code, with a search for lower electronic states, 2 runs (5 to 8 atoms): 12 to 13 s each on one H100.", "ωB97M-V single point of a molecule in our DFT code, with a search for lower electronic states (8 atoms): 17 s on one H100.", "ωB97M-V single point of a molecule in our DFT code, with a search for lower electronic states (5 atoms): 16 s on one H200.", "HSE06-D3(BJ) single point in our DFT code, with a search for lower electronic states (115 atoms): 547 s on 16 vCPUs (AMD EPYC).", "ωB97M-V single point in our DFT code, with a search for lower electronic states (115 atoms): 2,744 s on 16 vCPUs (AMD EPYC)."]}